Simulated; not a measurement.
{"title": "The binding of Ti–B pairs in Cu", "host": {"structure": "face-centred cubic", "space_group": "Fm-3m (225)", "sites_in_the_supercell": 108, "its_shortest_side_Å": 10.7}, "method": "Plane-wave PAW DFT in VASP 6.6.1, at 0 K and with no zero-point energy, in one periodic supercell of the ideal crystal. The learned potential PET-MAD proposed starts, and r²SCAN relaxed them. PBEsol and RPBE are single points on those structures, scaled to each one's own volume, and might themselves prefer others. All three share r²SCAN's corrections for a denser k-mesh and for elastic images. Relaxations were at a fixed lattice, at 420 eV on a 2×2×2 shifted mesh. The pairs' began shaken, and any symmetry that they nearly ended with was then made exact. The guests' values are from final single points at 500 eV, on a 4×4×4 shifted mesh, with Gaussian smearing of 0.2 eV extrapolated to none. The denser mesh is 6×6×6 shifted, with r²SCAN's density held, so VASP warns of its stress and forces, which aren't used. The potential relaxed 33 placings of the pair, and r²SCAN 3 of those: the nearest few, and the potential's lowest. So a lower form, or a bound one further apart, can have been missed. Sites are compared without the correction for images, with a replaced atom going to the bulk. Alone, Ti was relaxed with spin. No lone moment over 0.15 μB lasted, and the pairs ran without spin. A run with spin began with a few cycles of PBEsol+U, which aren't meant to converge, so that its moments started full. No value has a U.", "definitions": "A binding energy is the total energy of the two lone guests' cells, less that of the pair's cell and the perfect one, so it's positive where they attract. It's corrected for each cell's elastic energy with its periodic images, by point dipoles in an anisotropic continuum, from r²SCAN's stresses and stiffness in all three methods. Each guest is on the site that r²SCAN found lowest for it alone, of those listed as tried, and may shift in a pair. Only the lowest place of each sort is given, and another, such as a second kind of void, can lie within 0.03 eV. The host lacks only the atoms that the guests replace. No further vacancy, antisite or third guest takes part, and nothing precipitates, though any of those may lie far lower. Spins are collinear, with no spin–orbit coupling. A relaxation volume is that by which the free crystal would swell, and a moment is that in the atom's own sphere. A guest's neighbours are the host's atoms up to 0.35 Å beyond its nearest. A lone guest's offset of under 0.1 Å from its site may only be left from a shaken start.", "lab_check": "Pairs of a substitutional and an interstitial guest missed our mark against measurements. For O with Ti, V and Ta in Nb, r²SCAN binds too weakly by 0.19, 0.14 and 0.24 eV (27, 25 and 80%), so its mean error is 37% of their mean binding, where the mark was 30%. The signs and the order are right. Those measurements (Lauf and Altstetter, Acta Metall. 27, 1979) rest on a model of trapping in alloys of a few per cent. No other host, and no interstitial but O, was checked.", "known_errors": "The cell's size is probably the largest error. Going from 108 to 256 atoms moved r²SCAN's binding energy of the closest pair by 0.004 eV (2%) for Al–Al in Cu and 0.005 (10%) for Cu–Cu in Al, but by 0.08 (48%) for Ti–O in Al, whose greatest fell by 0.06 (60%). So one of under about 0.1 eV may be the cell's, even where the methods agree. Relaxing at the coarser settings can leave 0.02 eV, which is 20% of a weak binding of 0.1 eV. In five cases, denser meshes moved r²SCAN's by up to 0.024 eV (at most 14% of a case's largest), and the other two methods', with the shared correction, by up to 0.04 (at most 42%). In two, a higher cutoff with harder datasets moved them by up to 0.008 eV (5%). Those tests moved a lone guest's relaxation volume by up to 1.3 Å³ (20%). A harder search with the same potential, from another seed, found no lower pair in 6 of 6 cases. All these tests were in Al or Cu, but for one of the self-consistent mesh in Mo. Halving the smearing moves a binding energy by 0.005 eV on average (5% of a weak one), and by up to 0.025. No second code has repeated these values.", "host's_volume_per_atom_Å³": {"r²SCAN": 11.39, "PBEsol": 11.31, "RPBE": 12.41}, "lone_guests_in_r²SCAN": {"Ti": {"site": "in place of Cu", "neighbours_Å": "12 Cu at 2.57", "off_its_site_Å": 0.0, "Bader_charge": 1.39, "moment_μB": 0.0, "relaxation_volume_Å³": 5.2, "principal_elastic_dipoles_eV": [5.3, 5.3, 5.3]}, "B": {"site": "between the sites", "other_sites_tried_eV_above_it": {"in place of Cu": 0.07}, "neighbours_Å": "6 Cu at 1.94", "Bader_charge": -0.25, "relaxation_volume_Å³": 10.2, "principal_elastic_dipoles_eV": [10.4, 10.4, 10.4]}}, "pairs": [{"distance_Å": 2.14, "binding_energy_eV": {"r²SCAN": 0.123, "PBEsol": 0.089, "RPBE": 0.199}, "of_which_the_corrections_eV": {"for_images": 0.028, "to_the_densest_mesh": 0.009}, "r²SCAN": {"shared_neighbours": 4, "change_in_relaxation_volume_Å³": 0.8, "host's_largest_move_Å": 0.33, "Ti": {"neighbours_Å": "4 Cu at 2.52, 4 Cu at 2.60, 4 Cu at 2.73", "off_its_site_Å": 0.14, "Bader_charge": 1.4}, "B": {"neighbours_Å": "1 Cu at 1.90, 4 Cu at 1.96", "Bader_charge": -0.45}}}, {"distance_Å": 2.59, "binding_energy_eV": {"r²SCAN": 0.267, "PBEsol": 0.242, "RPBE": 0.244}, "of_which_the_corrections_eV": {"for_images": 0.026, "to_the_densest_mesh": 0.009}, "r²SCAN": {"shared_neighbours": 3, "change_in_relaxation_volume_Å³": 0.0, "host's_largest_move_Å": 0.34, "Ti": {"neighbours_Å": "9 Cu at 2.60, 3 Cu at 2.65", "off_its_site_Å": 0.16, "Bader_charge": 1.43}, "B": {"neighbours_Å": "3 Cu at 1.93, 3 Cu at 2.04", "Bader_charge": -0.35}}}, {"distance_Å": 4.09, "binding_energy_eV": {"r²SCAN": -0.016, "PBEsol": -0.023, "RPBE": 0.006}, "of_which_the_corrections_eV": {"for_images": 0.021, "to_the_densest_mesh": 0.004}, "r²SCAN": {"shared_neighbours": 1, "change_in_relaxation_volume_Å³": 0.3, "host's_largest_move_Å": 0.21, "Ti": {"neighbours_Å": "1 Cu at 2.54, 1 Cu at 2.55, 4 Cu at 2.56, 1 Cu at 2.57, 3 Cu at 2.58, 2 Cu at 2.59", "off_its_site_Å": 0.03, "Bader_charge": 1.38}, "B": {"neighbours_Å": "1 Cu at 1.92, 2 Cu at 1.94, 2 Cu at 1.95, 1 Cu at 1.96", "Bader_charge": -0.25}}}], "greatest_binding_energy_of_these_eV": {"r²SCAN": 0.267, "PBEsol": 0.242, "RPBE": 0.244}, "the_methods'_agreement": {"the_closest_form": "attracts in r²SCAN, PBEsol and RPBE", "each_method's_lowest_form": "attracts in r²SCAN, PBEsol and RPBE", "methods_that_prefer_another_form_than_r²SCAN's_by_over_0.02_eV": "none"}, "pairing_constant": {"about": "The number of pairs over the product of the lone guests' numbers, all three counted per host atom, in a dilute solution at equilibrium. It's summed over the listed forms that bind, each by its number of orientations, and has no vibrational or magnetic entropy, so it's good only to an order of magnitude at best. It's less sure where a lone guest rattles on its site, as F does in Cu, whose 24 orientations could as well count as one. The guests may not move fast enough to reach it.", "log10_at_100_°C": {"r²SCAN": 4.5, "PBEsol": 4.2, "RPBE": 4.3}, "log10_at_400_°C": {"r²SCAN": 2.9, "PBEsol": 2.7, "RPBE": 2.9}}, "atoms_near_r²SCAN's_lowest_pair_Å": "Ti 0.00 0.00 0.00; B 1.50 -1.50 1.50; Cu 1.82 0.38 1.82; Cu 1.82 -1.82 -0.38; Cu -0.38 -1.82 1.82; Cu 1.70 -3.52 1.70; Cu 1.70 -1.70 3.52; Cu 3.52 -1.70 1.70; Cu 1.73 1.94 -0.11; Cu -1.94 0.11 1.73; Cu -0.11 1.94 1.73; Cu 1.73 0.11 -1.94; Cu -1.94 -1.73 -0.11; Cu -0.11 -1.73 -1.94; Cu -1.88 1.88 -0.08; Cu -1.88 0.08 -1.88; Cu -0.08 1.88 -1.88; Cu -0.10 0.10 3.46; Cu 3.46 0.10 -0.10; Cu -0.10 -3.46 -0.10; Cu 3.53 0.12 3.53; Cu -0.12 -3.53 3.53; Cu 3.53 -3.53 -0.12", "doubts": ["Some of these results are doubtful; see the notes after them."], "notes_on_the_results": {"doubts": ["For the lone B, a position in place of Cu lies only 0.07 eV higher, so it may be the real one."]}, "run_times": ["a reference's energy against its size, by r²SCAN in VASP (1 atoms): 138 s on 32 vCPUs (AMD EPYC).", "a reference's energy against its size, by PBEsol in VASP (1 atoms): 50 s on 32 vCPUs (AMD EPYC).", "a reference's energy against its size, by RPBE in VASP (1 atoms): 55 s on 32 vCPUs (AMD EPYC).", "a relaxation by r²SCAN at the quick settings, in VASP, 9 runs (108 to 109 atoms): 539 to 4,213 s each on 32 vCPUs (AMD EPYC, Intel Xeon).", "the strained host, for its stiffness, by r²SCAN in VASP, 6 runs (1 atoms): 391 to 592 s each on 32 vCPUs (AMD EPYC).", "tests of the perfect cell for a distortion and a moment, by r²SCAN in VASP (108 atoms): 4,659 s on 32 vCPUs (AMD EPYC).", "a single point by r²SCAN at the final settings, and on a denser mesh with its density held, in VASP, 7 runs (108 to 109 atoms): 1,331 to 16,500 s each on 32 vCPUs (AMD EPYC, Intel Xeon).", "a search with the learned potential PET-MAD, 6 runs: 40 to 178 s each on 8 vCPUs (AMD EPYC, Intel Xeon).", "a single point by PBEsol at the final settings, in VASP, 6 runs (108 to 109 atoms): 366 to 2,315 s each on 32 vCPUs (AMD EPYC, Intel Xeon).", "a single point by RPBE at the final settings, in VASP, 6 runs (108 to 109 atoms): 449 to 2,687 s each on 32 vCPUs (AMD EPYC, Intel Xeon)."]}